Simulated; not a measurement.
{"formula": "Li2B4O7", "space_group": "I4_1cd", "property": "the formation energy and the cohesive energy", "method": {"name": "the RPA on formation and cohesion, starting from the crystal as relaxed in r²SCAN", "program": "VASP 6.6.1", "as_run": ["VASP calculated the energy by the RPA, with exact exchange, on r²SCAN's orbitals, for the structure that r²SCAN relaxed, and moved no atom."], "by_quantity": ["formation energy, cohesive energy: RPA"], "in_general": "Exact exchange plus correlation in the random-phase approximation (RPA), on r²SCAN's orbitals, for the relaxed crystal, its elements and most free atoms, without vibrations. It takes metals and magnets. In our tests it missed 41 measured formation enthalpies by 0.05 eV per atom on average, and r²SCAN by 0.07. Twelve light insulators' cohesive energies were 0.1 to 0.4 eV per atom below the measurements in Goldzak et al. (2022). VASP gives the exchange and correlation energies. In a second check, our DFT code repeats them for the crystal and most elements, but no free atom. Our own scripts combine and extrapolate runs with several cutoffs, k-meshes, boxes and frozen cores.", "caveats": ["In our tests the RPA bound most nonmagnetic oxides and fluorides too weakly, usually by under 0.1 eV per atom, and at worst by about 0.2.", "The error is judged from the changes with the k-mesh and from tests against a second program. The cohesive energy's error also has an allowance for the free atoms, which is largest, and partly a guess, for an open d shell. Both errors leave out the RPA's own error.", "The RPA's orbitals, r²SCAN's and not PBEsol's, were chosen here partly because they matched measured energies and volumes slightly better, in tests that may have included this crystal."]}, "notes": ["VASP calculated the energy by the RPA, with exact exchange, on r²SCAN's orbitals, for the structure that r²SCAN relaxed, and moved no atom.", "The error is judged from the changes with the k-mesh and from tests against a second program. The cohesive energy's error also has an allowance for the free atoms, which is largest, and partly a guess, for an open d shell. Both errors leave out the RPA's own error. Between two forms of one formula the elements cancel, which usually leaves an error of 0.01 to 0.025 eV per atom. The calculations went as far as 8 k-points for Li₂B₄O₇."], "values": {"formation_energy_by_the_RPA_in_eV_per_atom": -2.63, "cohesive_energy_by_the_RPA_in_eV_per_atom": 5.9}, "structure": {"cell": {"a": 9.443, "c": 10.471}, "sites": [["Li", "16b", 0.157, 0.1727, 0], ["B", "16b", 0.0521, 0.1127, 0.7408], ["B", "16b", 0.0853, 0.3317, 0.6092], ["O", "8a", 0, 0, 0.1613], ["O", "16b", 0.058, 0.3438, 0.0889], ["O", "16b", 0.0689, 0.1778, 0.3134], ["O", "16b", 0.1362, 0.2192, 0.6752]], "relaxed_in": "r²SCAN", "starting_structure": "a measured one from the Crystallography Open Database"}, "notes_on_the_results": {"notes": ["Formation energy by the RPA: −2.63 ± 0.03 eV per atom, from bcc Li (space group Im-3m), α-rhombohedral B (space group R-3m) and O₂ molecules, whose energies were found beforehand. Solid Li and B are as r²SCAN+rVV10 relaxed them.", "r²SCAN itself gives a formation energy of −2.589 eV per atom. In our tests the RPA bound most nonmagnetic oxides and fluorides too weakly, usually by under 0.1 eV per atom, and at worst by about 0.2.", "Cohesive energy by the RPA: 5.90 ± 0.05 eV per atom, from free atoms, without zero-point motion. For comparison, it gives 1.43 for bcc Li, 5.59 for α-rhombohedral B and 2.46 for O₂ molecules, in eV per atom.", "r²SCAN itself gives a cohesive energy of 6.27 eV per atom. On the same structure as the RPA, exact exchange alone gives 4.5 eV per atom."], "on_the_method": {"uncertainty_of_the_calculation": {"formation energy": "0.03 eV per atom", "cohesive energy": "0.05 eV per atom"}}}, "run_times": {"this_calculation": ["Choice of k-meshes: 2 s on 4 vCPUs (AMD EPYC).", "VASP, r²SCAN ground state, 4 runs (52 atoms): from 41 s (1 k-point) to 7.5 min (6×6×6 k-mesh) on 16 vCPUs (AMD EPYC), summing to 13 min.", "VASP, RPA@r²SCAN total energy with its ground state (52 atoms, 1 k-point, 540 eV cutoff, all bands, 360 eV response cutoff): 2.8 h on 32 vCPUs (Intel Xeon).", "VASP, RPA@r²SCAN total energy at reduced cutoffs with its ground state (52 atoms, 1 k-point, 400 eV cutoff, bands to 220 eV, 150 eV response cutoff): 5.0 min on 16 vCPUs (AMD EPYC).", "VASP, RPA@r²SCAN total energy at reduced cutoffs with its ground state, 2 runs (52 atoms, 400 eV cutoff, bands to 220 eV, 150 eV response cutoff): 16 min (4 k-points) and 42 min (2×2×2 k-mesh) on 32 vCPUs (AMD EPYC).", "Together these used 126 vCPU-hours."]}}